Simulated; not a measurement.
{"formula": "Ba2PtAuZn", "space_group": "P2_1/m", "property": "orbital make-up of the electronic states", "method": {"name": "r²SCAN, with Löwdin's projections of the states", "program": "our DFT code", "known_error": "In our tests on 61 crystals, our DFT code and VASP agreed within 0.05 eV on a centre and 1 point on a share nine times in ten, but another choice of orbitals often changes a share by 10 to 60% of itself, and typically moves a centre by 0.1 eV, or by 0.3 for an early metal's d and 0.7 for a metal's p."}, "notes": ["Our DFT code projects the states on free atoms' orbitals, made orthogonal by Löwdin's method, and our own script averages over energy, so counts and shares are approximate.", "A shell's centre is the mean energy of the middle 80% of its filled states, over all its element's atoms, and its marks are the means around their 10% and 90% points. Its count includes its share of the bonds, so a formally empty shell has one too.", "In our tests against measurement (in arXiv:1505.05245 and arXiv:2007.11150), r²SCAN put the d states of Zn and Cd 1.6 to 3.2 eV too high.", "Energies are from the Fermi level, and states are counted down to −12 eV, or −17 for Ba 5p and Zn 3d. A shell may have gaps between its marks, so its centre is a mean and needn't be a level. Weight in a distant band can pull a mark far out, and the centre too.", "Densities of states are of both spins, and are converged to about 5%, except beside narrow peaks and in dips. Those at the Fermi level are averaged over about 0.1 eV, so beside a steep edge they take in its tail.", "The empty d shell of Ba is projected on for the shares, and not for the counts.", "The d shell of Ba is wide enough to take in part of the neighbours' states, so its weight at the Fermi level can be too high.", "These states are calculated without spin–orbit coupling, which would split Au 5d, Ba 5p and Pt 5d."], "caution": "Some of these results are doubtful; see the notes after them.", "structure": {"cell": {"a": 8.12, "b": 4.612, "c": 8.62, "beta": 113.81}, "sites": [["Ba", "2e", 0.074, 0.25, 0.2215], ["Ba", "2e", 0.6361, 0.25, 0.3343], ["Pt", "2e", 0.0754, 0.25, 0.6116], ["Au", "2e", 0.6598, 0.25, 0.9166], ["Zn", "2e", 0.3027, 0.25, 0.9218]], "relaxed_in": "r²SCAN", "starting_structure": "a calculated one from the Alexandria database"}, "values": {"filled_shells": {"Ba 5p": {"electrons_per_atom": 6.0, "centre_eV": -14.0, "lower_mark_eV": -14.3, "upper_mark_eV": -13.8}, "Pt 5d": {"electrons_per_atom": 9.5, "centre_eV": -2.82, "lower_mark_eV": -3.9, "upper_mark_eV": -1.8}, "Au 5d": {"electrons_per_atom": 9.8, "centre_eV": -4.57, "lower_mark_eV": -5.2, "upper_mark_eV": -4.1}, "Zn 3d": {"electrons_per_atom": 10.0, "centre_eV": -7.43, "lower_mark_eV": -7.5, "upper_mark_eV": -7.1}}, "states_at_the_fermi_level_per_eV_per_atom": 0.63, "mean_states_per_eV_per_atom_in_ranges_from_the_fermi_level": {"−1.5 to 0 eV": 0.39, "−0.3 to 0 eV": 0.53, "0 to 0.3 eV": 0.48, "0 to 1.5 eV": 0.71}, "shares_at_the_fermi_level_percent": {"Ba 5d": 50, "Pt 5d": 7, "Au 5d": 2, "the rest": 41}, "states_at_the_fermi_level_per_eV_per_atom_of_its_element": {"Ba 5d": 0.79, "Pt 5d": 0.23, "Au 5d": 0.057, "Zn 3d": 0.006}}, "ground_state": {"method": "r²SCAN", "program": "our DFT code", "energy_above_hull_meV_per_atom": 70, "magnetic_order": "none"}, "notes_on_the_results": {"notes": ["Within 1.5 eV of the Fermi level the density of states, per eV and atom and averaged over about 0.1 eV, is highest (0.96) at +1.45 eV. Within 1.5 eV of the Fermi level it is lowest (0.29) at −1.20 eV.", "The rest of the states lies in shells that aren't named, such as most elements' outer s, or in no orbital, as between the atoms. At the Fermi level it is so large that the named shells are a poor description. Most metals' empty p shells aren't projected on, so their neighbours' counts and shares take in part of that weight."]}, "run_times": {"this_property": ["Our DFT code, r²SCAN single point with density of states, 2 runs (10 atoms, 200 k-points, 1,134-point k-mesh for the density of states): 51 to 57 s each on 16 vCPUs (AMD EPYC).", "Of these, the runs added for the analysis of the shells (methods run: r²SCAN) used 14 vCPU-minutes.", "Of these, the runs added for the analysis of the Fermi level (methods run: r²SCAN) used 15 vCPU-minutes.", "A calculation may also rest on runs that weren't added for it."]}}